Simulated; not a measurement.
{"formula": "Na4CdU3N8", "space_group": "R-3m", "property": "point defect", "of": {"defect": "N vacancy", "site": ["N", "18h", 0.1482, 0.8518, 0.1037]}, "method": {"name": "DD-RSH-CAM supercell at one k-point, with the atoms held where r²SCAN left them after a search in PBEsol, and corrected for its size", "program": "VASP 6.6.1, with our DFT code for the band gap and the permittivities, and pydefect 0.10.1 for the correction", "known_error": "Seven anion vacancies' levels were 0.2 eV from measured ones on average."}, "notes": ["Charges from +3 to −1 were calculated, in a supercell of 64 atoms whose images lie 9.7 Å apart. There, at one mean-value k-point, away from Γ, VASP relaxed eleven defect structures with PBEsol, and then, with r²SCAN, the best at each charge that the defect held. A relaxation stops, often at its first step in the second functional, once it is predicted to gain under 4 meV more in the first or 8 meV in the second, and that gain is counted. One that runs out of steps may have up to 50 meV left. The size correction (after Kumagai and Oba) uses a static permittivity of 9 to 30 by axis. Of two sites it is on the one that is lowest at a charge of +3, by 1.88 eV in PBEsol. Its other charges were started only there, and on another site its levels may differ.", "The remaining notes are on the crystal's structure and ground state.", "One of its competing phases is an azide, and r²SCAN makes azides too stable beside N₂. So an azide can seem stable though the real one would release energy by giving off N₂.", "In our tests against measurement, r²SCAN bound U₂N₃ too strongly, by 0.12 to 0.15 eV per atom, though it had UN's formation energy right.", "With spin–orbit coupling a gap in r²SCAN is usually too narrow, so it needn't be nearer the real one than the gap without."], "caution": "Some of these results are doubtful; see the notes after them.", "structure": {"cell": {"a": 6.901, "c": 16.82}, "sites": [["Na", "3a", 0, 0, 0], ["Na", "9e", 0.5, 0, 0], ["Cd", "3b", 0, 0, 0.5], ["U", "9d", 0.5, 0, 0.5], ["N", "6c", 0, 0, 0.23], ["N", "18h", 0.1482, 0.8518, 0.1037]], "relaxed_in": "r²SCAN", "starting_structure": "a calculated one from the Alexandria database"}, "values": {"host_band_gap_eV": 2.78, "stable_charges": null, "transition_levels": [{"charges": "+3/+2", "above_valence_band_eV": 0.73, "below_conduction_band_eV": 2.05}, {"charges": "+2/0", "above_valence_band_eV": null, "below_conduction_band_eV": null}]}, "ground_state": {"method": "r²SCAN", "program": "our DFT code", "energy_above_hull_meV_per_atom": 27, "magnetic_order": "none"}, "notes_on_the_results": {"notes": ["VASP then ran DD-RSH-CAM on four of the defect's structures and on the perfect cell, with the atoms held. Those are the states that were stable in r²SCAN or might become so, and the hybrid hasn't tested any other charge. The valence-band top is the perfect cell's highest level, moved by r²SCAN's step from its k-point to the true top, and the gap of 2.8 eV is DD-RSH-CAM's by our DFT code. These values leave out spin–orbit coupling, which narrows the ground state's gap by 0.21 eV. DD-RSH-CAM's share of exact exchange falls from 100% at short range to 14% at long range, which is the inverse of the crystal's electronic permittivity, and is half way between at 0.4 Å. Where a band edge is made of f levels, DD-RSH-CAM's gap can be far too wide. In our tests of CeO₂ and ThO₂, whose f shells are empty, it is 5.0 and 7.3 eV, where HSE06 gives 3.6 and 6.1.", "At a charge of +1 it was run only without spin, between two states that have spin. So a lower state there may have been missed, and the level that skips it isn't settled.", "As the Fermi level rises through the gap, the defect's charge seems to go from +3 to +2, then 0. (+3/+2) lies 0.73 eV above the valence-band top and 2.05 eV below the conduction-band bottom. (+2/0) isn't settled, and came out 1.04 eV above the valence-band top and 1.74 eV below the conduction-band bottom. It takes more than one electron at once (negative U), and there the charge +1 lies 0.24 eV higher. No negative state was found to be stable in the gap.", "Counting from the valence-band top, the study from r²SCAN's energies, in HSE06's gap of 2.3 eV, has (+3/+2) at 0.38 eV; (+2/+1) at 1.03 eV; (+1/0) at 1.27 eV. That puts (+3/+2) 1.89 eV, (+2/+1) 1.25 eV and (+1/0) 1.00 eV below HSE06's conduction-band bottom.", "At a charge of +3, its 2 nearest U (at first 2.17 Å away) move about 0.1 Å outwards, its nearest Cd (at first 2.45 Å away) moves about 0.15 Å outwards, and its nearest Na (at first 2.49 Å away) moves about 0.15 Å outwards. At a charge of +2, with one unpaired electron and 71% of the atoms' spin on two U, its 2 nearest U (at first 2.17 Å away) move about 0.05 Å outwards, its nearest Cd (at first 2.45 Å away) moves about 0.1 Å outwards, and its nearest Na (at first 2.49 Å away) moves about 0.1 Å outwards. At a charge of 0, with one unpaired electron and 86% of the atoms' spin on one U, its 2 nearest U (at first 2.17 Å away) move about 0.1 Å outwards, its nearest Cd (at first 2.45 Å away) moves about 0.35 Å inwards, and its nearest Na (at first 2.49 Å away) moves about 0.05 Å outwards.", "At a charge of +2, DD-RSH-CAM leaves a force of 1.0 eV/Å, net of any in the perfect cell, on an atom, so that state might gain up to some tenths of an eV by relaxing.", "Much of the conduction-band bottom lies on U, whose 5f levels r²SCAN misplaces, so the defect's levels are less sure than usual.", "The remaining notes are on the crystal's structure and ground state.", "At its size, the gap in r²SCAN is typically 20 to 40% too narrow, by our tests, and can be under half the real one."]}, "run_times": {"this_property": ["Our DFT code, r²SCAN DFPT permittivity and Born charges with their ground state (16 atoms, 98 k-points, 256-point k-mesh for the field's response in a reduced basis): 5.0 min on 16 vCPUs (Intel Xeon).", "Our DFT code, RPA@r²SCAN dielectric matrix at one q-point with its ground state (16 atoms, 4 k-points, 965 empty bands, 150 eV screening cutoff): 26 s on 16 vCPUs (Intel Xeon).", "Our DFT code, DD-RSH-CAM single point (16 atoms, 4×4×4 k-mesh): 60 s on 16 vCPUs (Intel Xeon).", "Our DFT code, r²SCAN single point (16 atoms, 50 k-points): 9 s on 4 vCPUs (Intel Xeon).", "Our DFT code, HSE06 single point (16 atoms, 4×4×4 k-mesh): 36 s on 16 vCPUs (Intel Xeon).", "Our DFT code, r²SCAN single point with band energies (16 atoms, 108 k-points, bands at 4 k-points): 18 s on 4 vCPUs (Intel Xeon).", "Our DFT code, r²SCAN DFPT Γ-point phonons, permittivity and Born charges with their ground state (16 atoms, 98 k-points, 256-point k-mesh for the field's response in a reduced basis): 19 min on 16 vCPUs (Intel Xeon).", "pydefect, finite-size charge corrections, 15 runs: 2 to 5 s each on 4 vCPUs, summing to 44 s.", "Its runs, timed or not, include those on the perfect crystal, and the semilocal search for the defect's structures."]}}